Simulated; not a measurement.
{"formula": "C11H8Br2N4", "space_group": "Cc", "property": "spin–orbit splittings at the band edges", "method": {"name": "r²SCAN with spin–orbit coupling", "program": "dft", "known_error": "In our tests on 11 semiconductors with no atom heavier than tellurium, r²SCAN's split-off energies were typically 5% under the measured ones (in Carrier and Wei, arXiv:cond-mat/0403409), while its gaps are usually too narrow, and its spin splittings have had only one test against measurement (Sakano et al., arXiv:1205.3005)."}, "notes": ["The bands, and so the gap, were made self-consistent with spin–orbit coupling, with no atom moved.", "The remaining notes are on the crystal's structure and ground state.", "In a crystal of molecules, the gap in r²SCAN+rVV10 was typically 35 to 45% narrower than by G₀W₀ in our tests."], "structure": {"cell": {"a": 24.751, "b": 3.79, "c": 14.961, "beta": 126.29}, "sites": [["C", "4a", 0, 0.0364, 0], ["C", "4a", 0.0065, 0.374, 0.8486], ["C", "4a", 0.0635, 0.2531, 0.9489], ["C", "4a", 0.1312, 0.3124, 0.9817], ["C", "4a", 0.2046, 0.4036, 0.4549], ["C", "4a", 0.2072, 0.2656, 0.3688], ["C", "4a", 0.2635, 0.41, 0.5627], ["C", "4a", 0.2702, 0.1435, 0.4023], ["C", "4a", 0.3255, 0.164, 0.5114], ["C", "4a", 0.4399, 0.368, 0.4013], ["C", "4a", 0.4439, 0.1923, 0.3239], ["H", "4a", 0.0123, 0.5249, 0.7934], ["H", "4a", 0.1091, 0.3403, 0.252], ["H", "4a", 0.1479, 0.1264, 0.2029], ["H", "4a", 0.1713, 0.1851, 0.0593], ["H", "4a", 0.2621, 0.5095, 0.6295], ["H", "4a", 0.3738, 0.0691, 0.5355], ["H", "4a", 0.3924, 0.4233, 0.3869], ["H", "4a", 0.3987, 0.1005, 0.2465], ["N", "4a", 0.0598, 0.0833, 0.0245], ["N", "4a", 0.1412, 0.4935, 0.4228], ["N", "4a", 0.1521, 0.2682, 0.2639], ["N", "4a", 0.3228, 0.295, 0.5919], ["Br", "4a", 0.2782, 0.051, 0.7935], ["Br", "4a", 0.4962, 0.3355, 0.114]], "relaxed_in": "r²SCAN+rVV10", "starting_structure": "a measured one from the Crystallography Open Database"}, "values": {"r²SCAN_gap_without_the_coupling_eV": 2.02, "r²SCAN_gap_with_the_coupling_eV": 2.02, "valence_top_at": "Γ", "conduction_bottom_at": "Γ", "valence_spin_splitting_meV": 0, "valence_spin_splitting_coefficient_α_eV_Å": "under 0.05", "conduction_spin_splitting_meV": 0, "conduction_spin_splitting_coefficient_α_eV_Å": "under 0.05"}, "ground_state": {"method": "r²SCAN+rVV10", "program": "dft", "energy_above_hull_meV_per_atom": 331, "magnetic_order": "none"}, "notes_on_the_results": {"notes": ["Without the coupling, neither edge is a threefold level that lies clear of the other bands, so no split-off energy is given.", "Spins at the valence edge: the band's two branches lie within 1 meV of each other. Near Γ they have no splitting that is linear in k, or one with a coefficient under 0.05 eV Å. The fit gives about 0.009, which is too small to be resolved here.", "Spins at the conduction edge: the band's two branches lie within 1 meV of each other. Near Γ they have no splitting that is linear in k, or one with a coefficient under 0.05 eV Å."]}, "run_times": {"this_property": ["r²SCAN single point, 2 runs (50 atoms): 7 s (24 k-points) and 20 s (80 k-points) on 16 vCPUs (AMD EPYC).", "r²SCAN single point with band energies, 2 runs (50 atoms, 24 k-points): 10 s (bands at 5 k-points) and 30 s (bands at 74 k-points) on 16 vCPUs (AMD EPYC).", "r²SCAN+SOC single point with band energies (50 atoms, 24 k-points, with a search for the band edges over many further k-points): 2.2 min on 16 vCPUs (AMD EPYC).", "Together these used 54 vCPU-minutes."]}}